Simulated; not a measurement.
{"formula": "GdCuZn2", "space_group": "Cmcm", "property": "orbital make-up of the electronic states", "method": {"name": "r²SCAN, with Löwdin's projections of the states", "program": "our DFT code", "known_error": "In our tests on 61 crystals, our DFT code and VASP agreed within 0.05 eV on a centre and 1 point on a share nine times in ten, but another choice of orbitals often changes a share by 10 to 60% of itself, and typically moves a centre by 0.1 eV, or by 0.3 for an early metal's d and 0.7 for a metal's p."}, "notes": ["Our DFT code projects the states on free atoms' orbitals, made orthogonal by Löwdin's method, and our own script averages over energy, so counts and shares are approximate.", "A shell's centre is the mean energy of the middle 80% of its filled states, over all its element's atoms, and its marks are the means around their 10% and 90% points. Its count includes its share of the bonds, so a formally empty shell has one too.", "In our tests against measurement (in arXiv:1505.05245 and arXiv:2007.11150), r²SCAN put the d states of Zn and Cd 1.6 to 3.2 eV too high.", "r²SCAN puts Gd's filled 4f states about 3 eV too high, and its empty ones too low.", "Energies are from the Fermi level, and states are counted down to −12 eV, or −17 for Gd 5d and Zn 3d. A shell may have gaps between its marks, so its centre is a mean and needn't be a level. Weight in a distant band can pull a mark far out, and the centre too.", "Densities of states are of both spins, and are converged to about 5%, except beside narrow peaks and in dips. Those at the Fermi level are averaged over about 0.1 eV, so beside a steep edge they take in its tail.", "The d shell of Gd is wide enough to take in part of the neighbours' states, so its weight in the filled states and at the Fermi level can be too high.", "These states are calculated without spin–orbit coupling, which would split Gd 4f.", "The remaining notes are on the crystal's structure and ground state.", "r²SCAN can choose the wrong magnetic order in a metal."], "caution": "Some of these results are doubtful; see the notes after them.", "values": {"filled_shells": {"Gd 5d": {"electrons_per_atom": 2.8, "centre_eV": -2.29, "lower_mark_eV": -6.0, "upper_mark_eV": -0.3}, "Gd 4f": {"electrons_per_atom": 7.1, "centre_eV": -5.33, "lower_mark_eV": -5.4, "upper_mark_eV": -5.3}, "Cu 3d": {"electrons_per_atom": 9.7, "centre_eV": -3.36, "lower_mark_eV": -4.0, "upper_mark_eV": -2.7}, "Zn 3d": {"electrons_per_atom": 9.9, "centre_eV": -7.36, "lower_mark_eV": -7.7, "upper_mark_eV": -7.0}}, "states_at_the_fermi_level_per_eV_per_atom": 0.49, "mean_states_per_eV_per_atom_in_ranges_from_the_fermi_level": {"−1.5 to 0 eV": 0.46, "−0.3 to 0 eV": 0.5, "0 to 0.3 eV": 0.45, "0 to 1.5 eV": 0.44}, "shares_at_the_fermi_level_percent": {"Gd 5d": 49, "Cu 3d": 4, "Gd 4f": 2, "Zn 3d": 1, "the rest": 44}, "states_at_the_fermi_level_per_eV_per_atom_of_its_element": {"Gd 5d": 0.97, "Gd 4f": 0.046, "Cu 3d": 0.07, "Zn 3d": 0.01}}, "structure": {"cell": {"a": 4.235, "b": 9.615, "c": 6.869}, "sites": [["Gd", "4c", 0, 0.0734, 0.25], ["Cu", "4c", 0, 0.7835, 0.25], ["Zn", "8f", 0, 0.3612, 0.0598]], "relaxed_in": "r²SCAN", "starting_structure": "a calculated one from the Alexandria database"}, "ground_state": {"method": "r²SCAN", "program": "our DFT code", "energy_above_hull_meV_per_atom": 15, "magnetic_order": "ferromagnetic"}, "notes_on_the_results": {"notes": ["Within 1.5 eV of the Fermi level the density of states, per eV and atom and averaged over about 0.1 eV, is highest (0.79) at the upper end of that range. Within 1.5 eV of the Fermi level it is lowest (0.35) at +0.55 eV.", "The rest of the states lies in shells that aren't named, such as most elements' outer s, or in no orbital, as between the atoms. At the Fermi level it is so large that the named shells are a poor description. Most metals' empty p shells aren't projected on, so their neighbours' counts and shares take in part of that weight."]}, "run_times": {"this_property": ["Our DFT code, r²SCAN single point with density of states (8 atoms, 405 k-points, 2,890-point k-mesh for the density of states, spin-polarised): 1.8 min on 16 vCPUs (Intel Xeon)."]}}